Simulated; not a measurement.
{"formula": "Ba2BiAt", "space_group": "R-3m", "property": "spin–orbit splittings at the band edges", "method": {"name": "r²SCAN with spin–orbit coupling", "program": "dft", "known_error": "In our tests on 11 semiconductors with no atom heavier than tellurium, r²SCAN's split-off energies were typically 5% under the measured ones (in Carrier and Wei, arXiv:cond-mat/0403409), while its gaps are usually too narrow, and its spin splittings have had only one test against measurement (Sakano et al., arXiv:1205.3005)."}, "notes": ["The bands, and so the gap, were made self-consistent with spin–orbit coupling, with no atom moved.", "The crystal has an inversion, which with time reversal keeps every level twofold, so no band's spins are split.", "Coordinates of k are in the reciprocal axes of the conventional cell.", "The remaining notes are on the crystal's structure and ground state.", "Nearly all the compounds of At from which the hull is built are copies of like elements' compounds, so a missing competing phase is likelier than usual.", "Spin–orbit coupling, left out unless a result names it, is strong in At. In our r²SCAN tests it raised four astatides' formation energies by 0.2 eV per At atom, lowered KAtF₄'s by as much, and narrowed the astatides' gaps by up to 0.9 eV.", "The ground state's two gaps alone don't show whether spin–orbit coupling has inverted the bands.", "Without spin–orbit coupling, the gap in r²SCAN+rVV10 of a compound of Pb, Bi or Po can be far wider than the real one, as it is in PbTe and Bi₂Te₃.", "With spin–orbit coupling a gap in r²SCAN+rVV10 is usually too narrow, unless the bands are inverted, so it needn't be nearer the real one than the gap without."], "caution": "Some of these results are doubtful; see the notes after them.", "structure": {"cell": {"a": 5.129, "c": 25.035}, "sites": [["Ba", "6c", 0, 0, 0.261], ["Bi", "3a", 0, 0, 0], ["At", "3b", 0, 0, 0.5]], "relaxed_in": "r²SCAN+rVV10", "starting_structure": "a guess, made by putting other elements into another crystal's structure, with its cell estimated from like compounds, by learned potentials and a fit to DFT's volumes"}, "values": {"r²SCAN_gap_without_the_coupling_eV": 1.2, "r²SCAN_gap_with_the_coupling_eV": 0.72, "valence_top_at": "Γ", "conduction_bottom_at": "zone-boundary point k = (0, 0.5, 1)", "valence_spin_splitting_meV": 0, "valence_spin_splitting_coefficient_α_eV_Å": 0, "conduction_spin_splitting_meV": 0, "conduction_spin_splitting_coefficient_α_eV_Å": 0}, "ground_state": {"method": "r²SCAN+rVV10", "program": "dft", "energy_above_hull_meV_per_atom": 0, "magnetic_order": "none"}, "notes_on_the_results": {"notes": ["In so narrow a gap the coupling may have inverted the bands, which this calculation doesn't check.", "Without the coupling, the valence edge at Γ has three levels within 508 meV. With it, the second pair of levels there lies 319 meV lower than the first, and the third 1.76 eV lower. The closest fit to one threefold level has a split-off energy of 1.54 eV. That doesn't count as a value, since levels so far apart may be unrelated, and fit by chance.", "Without the coupling, the conduction edge isn't a threefold level that lies clear of the other bands, so it gets no split-off energy."]}, "run_times": {"this_property": ["r²SCAN single point, 2 runs (4 atoms): 3 s (49 k-points) and 7 s (242 k-points) on 4 vCPUs (AMD EPYC).", "r²SCAN single point with band energies, 2 runs (4 atoms, 49 k-points): 4 s (bands at 8 k-points) and 5 s (bands at 36 k-points) on 4 vCPUs (AMD EPYC).", "r²SCAN+SOC single point with band energies (4 atoms, 49 k-points, with a search for the band edges over many further k-points): 30 s on 16 vCPUs (AMD EPYC).", "Together these used 9.3 vCPU-minutes."]}}